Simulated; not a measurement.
{"formula": "La3Ni2B2N3", "space_group": "I4/mmm", "property": "orbital make-up of the electronic states", "method": {"name": "r²SCAN, with Löwdin's projections of the states", "program": "our DFT code", "known_error": "In our tests on 61 crystals, our DFT code and VASP agreed within 0.05 eV on a centre and 1 point on a share nine times in ten, but another choice of orbitals often changes a share by 10 to 60% of itself, and typically moves a centre by 0.1 eV, or by 0.3 for an early metal's d and 0.7 for a metal's p."}, "notes": ["Our DFT code projects the states on free atoms' orbitals, made orthogonal by Löwdin's method, and our own script averages over energy, so counts and shares are approximate.", "A shell's centre is the mean energy of the middle 80% of its filled states, over all its element's atoms, and its marks are the means around their 10% and 90% points. Its count includes its share of the bonds, so a formally empty shell has one too.", "What a shell has below the lowest energy that is counted, as in the 2s bands of N, O and F, is left out, so its count can be short.", "Energies are from the Fermi level, and states are counted down to −12 eV. A shell may have gaps between its marks, so its centre is a mean and needn't be a level. Weight in a distant band can pull a mark far out, and the centre too.", "Densities of states are of both spins, and are converged to about 5%, except beside narrow peaks and in dips. Those at the Fermi level are averaged over about 0.1 eV, so beside a steep edge they take in its tail.", "The rest of the states lies in shells that aren't named, such as most elements' outer s, or in no orbital, as between the atoms. Most metals' empty p shells aren't projected on, so their neighbours' counts and shares take in part of that weight.", "The d shell of La is wide enough to take in part of the neighbours' states, so its weight in the filled states and at the Fermi level can be too high.", "The f shell of La is empty in the free atom, so its count is mixed in from other states, and its weight in the filled states and at the Fermi level depends much on the projection."], "values": {"filled_shells": {"La 5d": {"electrons_per_atom": 1.6, "centre_eV": -3.01, "lower_mark_eV": -6.2, "upper_mark_eV": -0.6}, "La 4f": {"electrons_per_atom": 0.2, "centre_eV": -2.54, "lower_mark_eV": -5.4, "upper_mark_eV": -0.5}, "Ni 3d": {"electrons_per_atom": 8.8, "centre_eV": -2.5, "lower_mark_eV": -4.4, "upper_mark_eV": -1.6}, "B 2p": {"electrons_per_atom": 2.2, "centre_eV": -4.64, "lower_mark_eV": -6.7, "upper_mark_eV": -1.5}, "N 2p": {"electrons_per_atom": 3.9, "centre_eV": -3.48, "lower_mark_eV": -6.0, "upper_mark_eV": -1.8}}, "states_at_the_fermi_level_per_eV_per_atom": 0.35, "mean_states_per_eV_per_atom_in_ranges_from_the_fermi_level": {"−1.5 to 0 eV": 0.2, "−0.3 to 0 eV": 0.36, "0 to 0.3 eV": 0.35, "0 to 1.5 eV": 0.4}, "shares_at_the_fermi_level_percent": {"La 5d": 33, "Ni 3d": 33, "B 2p": 13, "N 2p": 8, "La 4f": 6, "the rest": 7}, "states_at_the_fermi_level_per_eV_per_atom_of_its_element": {"La 5d": 0.38, "La 4f": 0.069, "Ni 3d": 0.57, "B 2p": 0.23, "N 2p": 0.092}}, "structure": {"cell": {"a": 3.761, "c": 19.882}, "sites": [["La", "2a", 0, 0, 0], ["La", "4e", 0, 0, 0.3691], ["Ni", "4d", 0, 0.5, 0.25], ["B", "4e", 0, 0, 0.2006], ["N", "2b", 0, 0, 0.5], ["N", "4e", 0, 0, 0.1279]], "relaxed_in": "r²SCAN", "starting_structure": "a measured one from the Crystallography Open Database"}, "ground_state": {"method": "r²SCAN", "program": "our DFT code", "energy_above_hull_meV_per_atom": 14, "magnetic_order": "none"}, "notes_on_the_results": {"notes": ["Within 1.5 eV of the Fermi level the density of states, per eV and atom and averaged over about 0.1 eV, is highest (0.48) at +0.70 eV. Within 1.5 eV of the Fermi level it is lowest (0.11) at −0.70 eV."]}, "run_times": {"this_property": ["Our DFT code, r²SCAN single point with density of states (10 atoms, 10×10×10 k-mesh, 18×18×18 k-mesh for the density of states): 18 s on 16 vCPUs (AMD EPYC)."]}}